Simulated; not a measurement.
{"film": "amorphous InGaZnO₄ of low density (5.53 g/cm³)", "defect": "an oxygen vacancy", "method": "Plane-wave PAW DFT in VASP 6.6.1, with the potentials In_d, Ga_d_GW, Zn, O and H, at 450 eV, in a periodic amorphous cell of about 72 metal atoms, made self-consistent at the one k-point (¼, ¼, ¼). Each run begins with a rough one in PBEsol, which in a charged cell gives a BRMIX warning, as it starts from neutral atoms. Every run is a single point at a structure that r²SCAN relaxed in our DFT code, in a cell that a learned potential had quenched. A defect's structure is a minimum from a search about one site. It needn't be the lowest there, nor its charge the stable one. The cell has one defect for about 100 O, and a uniform background cancels any charge. Its O are matched to the perfect film's by the least movement, which also names any vacant site, and a distance from the defect is from the nearest of that site and its H. The O K edge is the absorption of X-rays by one O's 1s electron, in the dipole approximation, as the mean of three polarisations. The cell is made self-consistent, without spin, with a whole 1s electron or half of one taken from that O and from the cell, in the meta-GGA r²SCAN or LAK. With that density held, the empty levels are found at four special k-points. A line's energy is its level, plus the cost in total energy of the whole hole in the same functional, plus one constant for each method, which puts crystalline ZnO's highest peak at 537.6 eV, the median of seven published spectra, which span 1.1 eV. Lines are Gaussians, 1 eV wide at half height, and there are no vibrations or excitations of a second electron. Everything is for 528 to 548 eV. The edge is where the cross-section first reaches 0.25 Mb, the mean energy is weighted by it, and a peak is a maximum that stands out by 3% of the highest. An initial-state shift is the depth of r²SCAN's 1s level with no hole, less the mean in the perfect cell. For that, the levels of the half of the atoms that lie furthest from the defect are aligned with the perfect cell's. The O is the hydroxyl's, or at a vacancy the one within 4 Å whose level the vacancy changes most, up or down. It's compared with the O at the same site of the perfect film. A film's spectrum would be the mean over all its O. The initial-state shifts aren't corrected for the charged defect's periodic images or background. In, Ga and Zn count as bonded to O within 2.65, 2.35 and 2.5 Å, and to H within 2.45, 2.2 and 2.25, and H to O within 1.3.", "film's_making": "The film is modelled by 8 cubic, periodic and stoichiometric cells of 168 atoms, with no surface and no hydrogen of their own. A learned potential cooled each from a melt, at 10 K/ps from 1,900 to 700 K, in a swollen box that it then released, which left it less dense, with wider voids. r²SCAN relaxed the cells to zero pressure, though a cube keeps a shear stress of about 1 GPa, and aged them: it put a vacancy (neutral, and +2) or a proton at each O, or a hydride beside each metal atom, relaxed, undid that and relaxed again, and kept any form that was over 0.04 eV lower with no O–O or metal–metal bond. A wider search can still find lower ones. A sputtered or ALD film isn't made so, and its structure may differ.", "known_errors": "At three sites in r²SCAN with a whole hole, a 3×3×3 mesh in place of the four k-points changed the cross-section by 1% on average, and moved the edge and peaks by at most 0.1 eV, though a faint peak can come or go. No larger cell was tried, and no second code has repeated a spectrum.", "lab_check": "Six measured peaks of crystalline β-Ga₂O₃, In₂O₃ and Mg(OH)₂ were compared with our nearest ones. On the scale that we had fixed beforehand, from the highest peaks of ZnO and MgO, r²SCAN's with a whole hole were 1.0 eV off on average, or 30% of the peaks' spacing, which misses our bar of 15%. That matched different peaks of MgO, so after seeing the spectra we set the scale here on ZnO alone. On it the miss is 0.5 eV (15%) with a whole hole in either functional, which is no fresh test. Half a hole does as well on the oxides, but gives no separate first peak in the hydroxide. The heights weren't checked, and we found no measured spectrum of a film like these or of a defect.", "series": "O K edges: oxygen vacancies in amorphous InGaZnO₄ of low density (5.53 g/cm³)", "cell": {"name": "cell 3, site 129", "atoms_with_no_defect": "In24 Ga24 Zn24 O96", "side_Å": 13.13, "film's_density_g/cm³": 5.53}, "charge": "+2", "metals_about_the_vacant_site_in_the_perfect_film": "Ga2Zn3", "atoms_within_4_Å_of_the_defect_or_described_below,_by_their_numbers_in_this_cell,_xyz_in_Å": "the vacant site: 0.00 0.00 0.00; Zn 58: 1.38 1.61 0.15; O 98: -2.16 -0.44 -0.14; Ga 43: -1.42 0.34 -1.70; Zn 57: -1.68 0.95 1.36; Zn 67: -1.32 -1.87 0.76; O 115: -0.19 2.20 1.08; O 85: -0.07 -0.61 -2.47; O 159: 2.04 0.89 -1.45; O 132: -0.94 -0.55 2.47; O 149: 1.73 -2.08 -0.28; Ga 46: 1.68 -1.05 -1.93; O 112: -1.63 2.14 -1.32; O 113: 2.21 1.46 1.93; In 21: 0.83 0.35 3.17; O 74: -0.47 -3.23 1.57; O 138: 2.20 -1.21 2.73; Zn 63: -1.22 3.53 0.11; O 89: -1.05 -3.26 -1.59; In 8: 1.60 -3.03 1.86", "about_this_form": ["The film doesn't go back once this defect is undone, so its changes include a lasting rearrangement."], "O": "atom 98", "is": "the most changed O within 4 Å", "neighbours_(and_how_many_O_each_metal_has)": "Zn at 1.88 Å (3 O), Ga at 1.89 Å (4 O), Zn at 2.07 Å (4 O), Zn at 2.09 Å (4 O)", "from_the_defect_Å": 2.21, "in_the_perfect_film": "Ga at 1.89 Å (5 O), Zn at 1.93 Å (4 O), Zn at 1.95 Å (4 O), Zn at 2.20 Å (5 O)", "moved_from_there_Å": 0.3, "initial-state_shift_in_r²SCAN_eV": 1.12, "of_which_the_change_from_the_perfect_film_eV": 0.94, "absorption_in_the_perfect_film": {"cross-section_in_Mb_at_every_0.5_eV_from_528_eV": {"r²SCAN, whole hole": "0.00 0.00 0.00 0.00 0.00 0.00 0.01 0.05 0.11 0.20 0.34 0.65 1.16 1.60 1.43 1.01 0.77 0.64 0.61 0.58 0.57 0.61 0.64 0.61 0.55 0.51 0.49 0.53 0.57 0.54 0.49 0.43 0.37 0.38 0.42 0.43 0.42 0.40 0.39 0.42 0.41", "r²SCAN, half a hole": "0.00 0.00 0.00 0.00 0.00 0.01 0.04 0.08 0.13 0.19 0.28 0.49 0.93 1.37 1.46 1.28 1.00 0.87 0.84 0.78 0.76 0.73 0.68 0.67 0.70 0.68 0.64 0.66 0.71 0.69 0.60 0.50 0.47 0.50 0.53 0.52 0.48 0.45 0.48 0.48 0.43", "LAK, whole hole": "0.00 0.00 0.00 0.00 0.00 0.00 0.02 0.06 0.14 0.23 0.42 0.78 1.28 1.52 1.25 0.91 0.69 0.59 0.57 0.54 0.55 0.60 0.62 0.58 0.53 0.48 0.47 0.51 0.54 0.53 0.48 0.41 0.36 0.38 0.41 0.42 0.41 0.39 0.38 0.40 0.38"}, "peaks_in_eV_(and_Mb)": {"r²SCAN, whole hole": "534.6 (1.62), 539.0 (0.64), 542.0 (0.57), 545.5 (0.43)", "r²SCAN, half a hole": "534.9 (1.47), 542.1 (0.71), 545.2 (0.53)", "LAK, whole hole": "534.4 (1.52), 538.9 (0.62), 542.1 (0.55)"}, "edge_eV": {"r²SCAN, whole hole": 532.74, "r²SCAN, half a hole": 532.87, "LAK, whole hole": 532.56}, "mean_energy_eV": {"r²SCAN, whole hole": 538.9, "r²SCAN, half a hole": 539.22, "LAK, whole hole": 538.81}}, "absorption_with_the_defect": {"cross-section_in_Mb_at_every_0.5_eV_from_528_eV": {"r²SCAN, whole hole": "0.00 0.00 0.00 0.00 0.00 0.00 0.00 0.02 0.07 0.15 0.34 0.63 1.05 1.38 1.52 1.32 0.96 0.84 0.80 0.72 0.69 0.64 0.64 0.64 0.53 0.40 0.39 0.43 0.44 0.44 0.44 0.40 0.38 0.38 0.37 0.35 0.36 0.37 0.36 0.34 0.33", "r²SCAN, half a hole": "0.00 0.00 0.00 0.00 0.00 0.00 0.01 0.04 0.10 0.19 0.32 0.51 0.76 1.12 1.46 1.39 1.18 1.10 1.07 1.00 0.88 0.83 0.86 0.83 0.67 0.57 0.57 0.57 0.55 0.55 0.53 0.49 0.47 0.45 0.44 0.44 0.46 0.44 0.41 0.39 0.38", "LAK, whole hole": "0.00 0.00 0.00 0.00 0.00 0.00 0.01 0.03 0.08 0.19 0.42 0.78 1.17 1.37 1.39 1.14 0.88 0.81 0.73 0.67 0.64 0.59 0.62 0.61 0.50 0.39 0.40 0.43 0.43 0.43 0.42 0.38 0.35 0.36 0.36 0.35 0.36 0.36 0.35 0.32 0.32"}, "peaks_in_eV_(and_Mb)": {"r²SCAN, whole hole": "535.0 (1.52), 541.9 (0.44)", "r²SCAN, half a hole": "535.1 (1.49)", "LAK, whole hole": "534.8 (1.41), 541.8 (0.43)"}, "edge_eV": {"r²SCAN, whole hole": 532.8, "r²SCAN, half a hole": 532.74, "LAK, whole hole": 532.66}, "mean_energy_eV": {"r²SCAN, whole hole": 538.62, "r²SCAN, half a hole": 538.99, "LAK, whole hole": 538.54}}, "change_from_the_perfect_film_eV": {"edge": {"r²SCAN, whole hole": 0.05, "r²SCAN, half a hole": -0.12, "LAK, whole hole": 0.1}, "mean energy": {"r²SCAN, whole hole": -0.27, "r²SCAN, half a hole": -0.23, "LAK, whole hole": -0.28}}, "run_times": ["r²SCAN ground state, with core levels and field gradients, in VASP, 2 runs (167 to 168 atoms): 487 to 896 s each on 16 vCPUs (AMD EPYC).", "r²SCAN single point with a core hole, and its absorption at that density, in VASP, 2 runs (167 to 168 atoms): 2,061 to 3,312 s each on 16 vCPUs (Intel Xeon).", "r²SCAN single point with half a core hole, and its absorption at that density, in VASP, 2 runs (167 to 168 atoms): 1,509 to 1,977 s each on 16 vCPUs (AMD EPYC, Intel Xeon).", "LAK single point with a core hole, and its absorption at that density, in VASP, 2 runs (167 to 168 atoms): 2,044 to 3,123 s each on 16 vCPUs (AMD EPYC, Intel Xeon).", "LAK ground state, with core levels and field gradients, in VASP, 2 runs (167 to 168 atoms): 662 to 938 s each on 16 vCPUs (AMD EPYC, Intel Xeon)."]}